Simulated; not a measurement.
{"formula": "CaCdSnCl6", "space_group": "P-31c", "property": "electric field gradients and quadrupole couplings", "method": {"name": "r²SCAN+rVV10", "program": "dft", "known_error": "In our tests on 74 crystals, 83 quadrupole couplings of various elements lay typically 10% from the measured ones, and within 25% four times in five, though small ones can be far off."}, "notes": ["The gradients are for atoms at rest. Vzz is the tensor's principal value of largest size. A coupling is the size of eQVzz/h, for the isotope's tabulated quadrupole moment Q (Stone, IAEA, INDC(NDS)-0833, 2021).", "Spin–orbit coupling is left out, which can move the gradients at and beside Sn. In our tests it moved some heavy elements' by next to nothing, and Bi's in Bi₂Se₃ by over half.", "The remaining notes are on the crystal's structure and ground state.", "The gap of a halide in r²SCAN+rVV10 is typically 25 to 35% too narrow, by our tests."], "caution": "Some of these results are doubtful; see the notes after them.", "values": {"sites": {"Ca": {"Vzz_1e21_V_per_m2": 0.5, "asymmetry": 0.0, "isotope": "43Ca", "quadrupole_coupling_size_MHz": 0.494, "highest_NQR_line_MHz": 0.106}, "Cd": {"Vzz_1e21_V_per_m2": 0.3, "asymmetry": 0.0}, "Sn": {"Vzz_1e21_V_per_m2": 0.49, "asymmetry": 0.0}, "Cl": {"Vzz_1e21_V_per_m2": 8.34, "asymmetry": 0.87, "Vzz_axis": "at 26° to its shortest bond (to Cd)", "isotope": "35Cl", "quadrupole_coupling_size_MHz": 16.5, "highest_NQR_line_MHz": 9.21}}}, "structure": {"cell": {"a": 6.815, "c": 12.186}, "sites": [["Ca", "2c", "1/3", "2/3", 0.25], ["Cd", "2d", "2/3", "1/3", 0.25], ["Sn", "2b", 0, 0, 0], ["Cl", "12i", 0.0107, 0.3547, 0.6273]], "relaxed_in": "r²SCAN+rVV10", "starting_structure": "a calculated one from the Alexandria database"}, "ground_state": {"method": "r²SCAN+rVV10", "program": "dft", "energy_above_hull_meV_per_atom": 38, "magnetic_order": "none"}, "notes_on_the_results": {"notes": ["By Löwdin's projections, Cl's p orbital along the axis of Vzz holds 1.77 electrons, and the two across it 1.90 each on average. These counts move charge from anions to cations, so they compare only between sites with like neighbours, and to about 0.03 electron. In our tests an imbalance of under 0.2 electron followed the gradient poorly.", "Where the asymmetry is near 1, Vzz's sign and axis say little."]}, "run_times": {"this_property": ["r²SCAN+rVV10 single point with electric field gradients (18 atoms, 75 k-points): 29 s on 4 vCPUs (Intel Xeon).", "r²SCAN+rVV10 single point (18 atoms, 75 k-points): 56 s on 4 vCPUs (Intel Xeon).", "Together these used 5.7 vCPU-minutes."]}}